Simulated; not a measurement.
{"material": "amorphous Ta₀.₇Ti₀.₃O₂.₃₅ on GaN", "family": "amorphous insulators on GaN and silicon carbide", "design": {"channel": "GaN", "host": "Ta", "guest": "Ti", "share": 0.3, "nitrogen": 0}, "what": "one cell of amorphous Ta₀.₇Ti₀.₃O₂.₃₅", "formula": "Ta20Ti9O68", "method": "Quenched from the melt with the learned potential PET-MAD, which also gave the vibrations, and relaxed with its cell in r²SCAN (our DFT code). The gap with vibrations is from one snapshot, so its difference from the gap at rest is noisy. A gap is at Γ. It passes over one filled level for every 20 anions, and up to as many empty ones that are spread over fewer than ten atoms. The optical permittivity is from r²SCAN in VASP.", "check_against_measurements": {"summary": "Barriers for holes were compared with 18 photoemission values from three groups, mostly of simple oxides on GaN. A change of insulator within one group's values was 0.63 eV off, against 1.03 eV for predicting no change, but among the metal oxides alone it was hardly better than predicting no change. Barriers for electrons failed the same check (1.6 eV off, no better than no change), and oxynitrides, the interface's own dipole and the other properties are unchecked.", "properties": {"barrier for holes": {"bar": "missed, with an error in a change of 0.63 eV, where 0.5 was allowed and predicting no change gives 1.03", "least_change_taken_as_resolved": "0.65 eV"}}, "failed": {"barrier for electrons": "an error in a change of 1.63 eV, against a bar of 0.50 and 1.60 for predicting no change"}}, "known_limit": "Against 12 measured cases on GaN and SiC, ten of this method's conduction edges were within about 0.8 eV, as often high as low. MgO's was about 3 eV too low, and that of an oxide of Al and Ti 1.5 eV too high. So a change in the barrier for electrons between insulators was no better than predicting none.", "caveats": ["By our own rule, a cell is partly crystallised if its cations' strongest Bragg peak is over half a perfect crystal's. Glassy ones have 0.15 to 0.4 of it, and some lie between.", "The hybrid's gaps of these glasses can miss those of real films by about 2 eV either way. Silica's is 9.9 eV against a measured 8.9 (Afanas'ev and Stesmans, 2000), and MgO's barriers on GaN are 2.3 eV for holes and 0.1 for electrons, against a measured 1.2 and 2.8 (Supardan and colleagues, 2019)."], "quench_ps": 13.8, "partly_crystallised": false, "density_g_cm3": 5.87, "optical_permittivity_zz": 4.207, "gap_ev": {"r2scan": 3.751, "hse06": 4.877, "dielectric_dependent_pbe0": 5.526, "dielectric_dependent_pbe0_with_vibrations": 5.017}, "cations": {"Ta": {"anions_around": 5.7, "median_bond_angstrom": 1.952}, "Ti": {"anions_around": 5.111, "median_bond_angstrom": 1.876}}, "largest_force_left_ev_angstrom": 0.053, "structure_from_learned_potential": {"lattice_angstrom": [[11.342, 0.0, 0.0], [0.0, 11.342, 0.0], [0.0, 0.0, 11.342]], "sites_fractional": [["O", 0.6551, 0.3779, 0.5613], ["Ta", 0.124, 0.9594, 0.8283], ["O", 0.485, 0.4916, 0.713], ["O", 0.852, 0.205, 0.9666], ["Ta", 0.3582, 0.3869, 0.7683], ["O", 0.4778, 0.9966, 0.0078], ["O", 0.4263, 0.3912, 0.487], ["O", 0.4123, 0.9864, 0.2578], ["O", 0.1694, 0.3337, 0.0546], ["O", 0.3249, 0.3174, 0.259], ["O", 0.2052, 0.6588, 0.6064], ["O", 0.9506, 0.9729, 0.7817], ["O", 0.0191, 0.9365, 0.9847], ["O", 0.1949, 0.9112, 0.1688], ["Ta", 0.7203, 0.3829, 0.3726], ["Ta", 0.5225, 0.25, 0.5478], ["O", 0.7319, 0.6659, 0.233], ["O", 0.9271, 0.704, 0.3636], ["Ta", 0.222, 0.8292, 0.6205], ["O", 0.0621, 0.5124, 0.4692], ["O", 0.5565, 0.6019, 0.0747], ["O", 0.7115, 0.9046, 0.6598], ["Ti", 0.3459, 0.0209, 0.4024], ["Ta", 0.7522, 0.1057, 0.2046], ["Ta", 0.837, 0.3916, 0.6459], ["O", 0.0889, 0.1211, 0.1351], ["O", 0.2436, 0.006, 0.9433], ["O", 0.0348, 0.5419, 0.2243], ["O", 0.3785, 0.8087, 0.6887], ["O", 0.607, 0.6947, 0.7308], ["O", 0.3067, 0.4792, 0.8989], ["O", 0.9793, 0.9399, 0.3176], ["Ti", 0.8444, 0.8508, 0.7413], ["Ta", 0.4479, 0.3975, 0.3237], ["O", 0.8624, 0.3759, 0.4706], ["O", 0.7829, 0.2657, 0.7322], ["Ti", 0.1846, 0.2125, 0.2396], ["O", 0.5404, 0.926, 0.5228], ["O", 0.0724, 0.3107, 0.3049], ["Ti", 0.2005, 0.4919, 0.0213], ["O", 0.4194, 0.1367, 0.4868], ["O", 0.304, 0.1411, 0.1086], ["O", 0.1954, 0.995, 0.6847], ["O", 0.6083, 0.4353, 0.2366], ["O", 0.3811, 0.8009, 0.0832], ["Ti", 0.6952, 0.5172, 0.1162], ["O", 0.5396, 0.963, 0.7856], ["O", 0.6144, 0.2065, 0.8749], ["O", 0.7663, 0.547, 0.6536], ["O", 0.8542, 0.7334, 0.8542], ["Ti", 0.9907, 0.4399, 0.3401], ["Ta", 0.0341, 0.9411, 0.1615], ["Ti", 0.7534, 0.3016, 0.8951], ["O", 0.2884, 0.5807, 0.116], ["O", 0.2179, 0.1058, 0.3499], ["O", 0.8732, 0.0273, 0.1192], ["O", 0.6462, 0.1128, 0.0875], ["Ta", 0.5383, 0.8372, 0.6674], ["Ti", 0.9132, 0.6498, 0.2084], ["O", 0.0693, 0.5659, 0.9685], ["Ta", 0.6029, 0.0493, 0.9142], ["O", 0.2374, 0.4174, 0.6656], ["Ta", 0.9224, 0.5869, 0.8914], ["Ta", 0.641, 0.7072, 0.3665], ["O", 0.5467, 0.6984, 0.5264], ["Ta", 0.3474, 0.9684, 0.1072], ["Ta", 0.1976, 0.1828, 0.9777], ["O", 0.8468, 0.4463, 0.8403], ["Ta", 0.4305, 0.6631, 0.1582], ["Ta", 0.604, 0.5646, 0.6174], ["Ta", 0.9371, 0.8425, 0.4559], ["O", 0.5141, 0.7595, 0.2771], ["O", 0.5765, 0.2797, 0.3727], ["O", 0.6591, 0.5464, 0.4329], ["O", 0.1442, 0.8042, 0.785], ["Ta", 0.1094, 0.523, 0.6255], ["O", 0.6545, 0.1424, 0.5572], ["O", 0.8992, 0.7798, 0.6169], ["Ti", 0.9067, 0.0512, 0.9396], ["O", 0.064, 0.1352, 0.8863], ["O", 0.9983, 0.3847, 0.6561], ["O", 0.7581, 0.9833, 0.9035], ["O", 0.6865, 0.0231, 0.3301], ["Ta", 0.6992, 0.9933, 0.501], ["O", 0.6915, 0.4022, 0.0104], ["O", 0.2951, 0.2523, 0.863], ["O", 0.8423, 0.5819, 0.0505], ["O", 0.9758, 0.78, 0.1452], ["O", 0.3024, 0.8949, 0.4838], ["O", 0.785, 0.2488, 0.2765], ["O", 0.088, 0.843, 0.515], ["O", 0.4564, 0.2649, 0.6978], ["O", 0.7401, 0.8222, 0.4291], ["O", 0.015, 0.5897, 0.7442], ["O", 0.4188, 0.5567, 0.2974], ["O", 0.8298, 0.4704, 0.2703], ["O", 0.8641, 0.9932, 0.5092]]}, "structure_after_r2scan": {"lattice_angstrom": [[11.533, -0.251, 0.129], [-0.251, 11.157, -0.223], [0.129, -0.223, 11.307]], "sites_fractional": [["O", 0.6371, 0.3676, 0.634], ["Ta", 0.1192, 0.9643, 0.8257], ["O", 0.4707, 0.4946, 0.7373], ["O", 0.8382, 0.1976, 0.9791], ["Ta", 0.3407, 0.3946, 0.7769], ["O", 0.4505, 0.0334, 0.9849], ["O", 0.4604, 0.4189, 0.5079], ["O", 0.4064, 0.0012, 0.2459], ["O", 0.1644, 0.3497, 0.0672], ["O", 0.3474, 0.3269, 0.2876], ["O", 0.2046, 0.6644, 0.6019], ["O", 0.9508, 0.9716, 0.7789], ["O", 0.0136, 0.9375, 0.9818], ["O", 0.1907, 0.9081, 0.1545], ["Ta", 0.7424, 0.3793, 0.3483], ["Ta", 0.5245, 0.2492, 0.5618], ["O", 0.7311, 0.6417, 0.234], ["O", 0.9308, 0.7038, 0.3548], ["Ta", 0.2247, 0.8366, 0.6148], ["O", 0.0749, 0.5321, 0.4589], ["O", 0.5537, 0.6104, 0.0608], ["O", 0.7077, 0.8968, 0.6586], ["Ti", 0.3423, 0.0247, 0.3952], ["Ta", 0.7474, 0.0898, 0.1985], ["Ta", 0.8247, 0.3853, 0.6491], ["O", 0.0874, 0.1238, 0.1471], ["O", 0.2314, 0.0165, 0.946], ["O", 0.062, 0.5605, 0.1951], ["O", 0.3759, 0.8099, 0.6782], ["O", 0.6006, 0.6837, 0.7327], ["O", 0.2835, 0.4904, 0.91], ["O", 0.9868, 0.9404, 0.3187], ["Ti", 0.8372, 0.8478, 0.7426], ["Ta", 0.4782, 0.4098, 0.3397], ["O", 0.8123, 0.3306, 0.4825], ["O", 0.8027, 0.247, 0.7367], ["Ti", 0.2046, 0.2198, 0.2533], ["O", 0.5451, 0.9073, 0.5189], ["O", 0.0954, 0.3227, 0.3074], ["Ti", 0.1878, 0.5125, 0.0414], ["O", 0.4224, 0.1372, 0.4795], ["O", 0.2964, 0.1568, 0.1167], ["O", 0.1983, 0.0027, 0.6845], ["O", 0.6207, 0.4208, 0.2191], ["O", 0.3978, 0.8155, 0.0789], ["Ti", 0.6801, 0.5196, 0.095], ["O", 0.5405, 0.9333, 0.7962], ["O", 0.6191, 0.1909, 0.8663], ["O", 0.7615, 0.5448, 0.6455], ["O", 0.8529, 0.7319, 0.8545], ["Ti", 0.0328, 0.4657, 0.3184], ["Ta", 0.0352, 0.9505, 0.1608], ["Ti", 0.7568, 0.2906, 0.8909], ["O", 0.2988, 0.5913, 0.1363], ["O", 0.2153, 0.1099, 0.3599], ["O", 0.8714, 0.0173, 0.1205], ["O", 0.6375, 0.0605, 0.0883], ["Ta", 0.5375, 0.8198, 0.6635], ["Ti", 0.9128, 0.6484, 0.1992], ["O", 0.0653, 0.578, 0.9677], ["Ta", 0.6007, 0.038, 0.9152], ["O", 0.226, 0.4223, 0.6692], ["Ta", 0.9245, 0.59, 0.8888], ["Ta", 0.6332, 0.6926, 0.3657], ["O", 0.5472, 0.6749, 0.5246], ["Ta", 0.34, 0.9773, 0.0962], ["Ta", 0.1863, 0.1934, 0.9895], ["O", 0.8491, 0.4439, 0.834], ["Ta", 0.4415, 0.6795, 0.1573], ["Ta", 0.5955, 0.5429, 0.6239], ["Ta", 0.9386, 0.8429, 0.4574], ["O", 0.5346, 0.7786, 0.2714], ["O", 0.5902, 0.2865, 0.3893], ["O", 0.6626, 0.52, 0.4281], ["O", 0.1439, 0.8087, 0.7831], ["Ta", 0.1078, 0.5251, 0.6216], ["O", 0.6421, 0.1327, 0.5723], ["O", 0.8932, 0.777, 0.6148], ["Ti", 0.9017, 0.0458, 0.9389], ["O", 0.0548, 0.1437, 0.8973], ["O", 0.9844, 0.3944, 0.6248], ["O", 0.759, 0.9714, 0.8954], ["O", 0.696, 0.0245, 0.3383], ["Ta", 0.6979, 0.9871, 0.5069], ["O", 0.6764, 0.4033, 0.9842], ["O", 0.2849, 0.2601, 0.8754], ["O", 0.8378, 0.5714, 0.0482], ["O", 0.9615, 0.783, 0.1385], ["O", 0.3038, 0.8924, 0.4734], ["O", 0.7819, 0.2497, 0.2356], ["O", 0.0856, 0.8469, 0.5177], ["O", 0.4245, 0.2638, 0.6931], ["O", 0.7389, 0.8088, 0.4258], ["O", 0.0166, 0.5938, 0.7425], ["O", 0.4668, 0.5725, 0.3005], ["O", 0.8738, 0.4705, 0.2891], ["O", 0.862, 0.9905, 0.5115]]}, "run_times": ["r²SCAN and HSE06 on the channel's crystal in our DFT code (4 atoms): 11 s on 16 vCPUs (Intel Xeon).", "melt, quench and vibrations of the glass with PET-MAD, 6 runs (97 atoms): 1,392 to 2,177 s each on 4 vCPUs (AMD EPYC).", "r²SCAN relaxation of the glass in our DFT code, 6 runs (97 atoms): 193 to 1,051 s each on 16 vCPUs (AMD EPYC, Intel Xeon).", "levels of the glass in our DFT code, once with HSE06 and twice with dielectric-dependent PBE0, 6 runs (97 atoms): 262 to 552 s each on 16 vCPUs (AMD EPYC, Intel Xeon).", "melt and quench of the insulator on the channel with PET-MAD, 10 runs (281 atoms): 668 to 3,805 s each on 16 vCPUs (AMD EPYC, Intel Xeon).", "r²SCAN relaxation of the stack in our DFT code, 10 runs (371 atoms): 432 to 1,007 s each on 16 vCPUs (AMD EPYC, Intel Xeon)."]}